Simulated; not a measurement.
{"material": "amorphous W₇₆B₂₄", "nominal_atomic_percent": {"B": 24.0, "W": 76.0}, "how_its_cells_were_made": "The learned potential PET-MAD-S 1.6 cooled 6 melts of about 100 atoms (starting temperature 4500 K) at 120 K/ps, with its pressure corrected to DFT's, to 45% of their starting temperature, and then to 300 K in a few ps. VASP, in r²SCAN at one k-point, without spin, then relaxed each glass's atoms and volume at 0 K. So fast a quench leaves more disorder than a real glass has, and the composition may really crystallise or unmix.", "cell": "Number 2 of 6. One cell's values scatter about the glass's.", "atoms_in_the_cell": {"B": 24, "W": 76}, "structure": {"method": "A learned potential's quench, relaxed in r²SCAN by VASP.", "cubic_cell_side_angstrom": 11.145, "positions_angstrom": {"B": [[1.81, 4.99, 2.95], [10.9, 1.04, 0.53], [7.28, 2.74, 6.05], [8.52, 4.58, 10.95], [8.4, 6.21, 0.24], [7.62, 8.14, 8.31], [3.69, 5.35, 10.67], [1.0, 4.45, 1.33], [5.69, 10.23, 7.27], [3.6, 2.48, 3.38], [0.51, 7.76, 10.82], [8.99, 4.39, 4.38], [4.16, 2.28, 7.17], [10.68, 7.35, 3.99], [3.07, 1.75, 1.9], [0.06, 6.7, 9.45], [7.56, 0.79, 1.85], [3.22, 6.06, 2.84], [5.39, 7.14, 10.17], [4.97, 5.16, 6.11], [9.49, 3.23, 2.85], [2.85, 8.12, 7.81], [6.87, 8.3, 9.87], [1.19, 4.27, 4.81]], "W": [[1.4, 6.37, 7.57], [5.28, 6.48, 3.89], [7.63, 2.85, 1.18], [9.78, 10.44, 8.28], [3.82, 0.17, 6.46], [4.54, 5.67, 8.6], [6.01, 3.62, 7.62], [1.38, 0.22, 1.78], [1.65, 6.67, 4.56], [9.49, 9.47, 3.69], [5.21, 9.24, 5.22], [0.44, 3.49, 7.27], [6.77, 0.65, 6.32], [5.98, 4.94, 0.11], [9.2, 7.97, 10.2], [8.55, 4.5, 6.83], [6.3, 0.74, 11.07], [10.72, 5.14, 3.1], [3.08, 4.2, 7.09], [10.57, 5.8, 0.29], [4.28, 3.26, 9.9], [2.31, 9.25, 0.43], [5.14, 2.3, 5.1], [10.72, 5.62, 5.8], [6.61, 6.66, 6.62], [7.73, 2.29, 3.86], [2.95, 7.39, 9.92], [0.66, 0.42, 7.13], [3.03, 10.13, 8.81], [1.67, 2.41, 0.15], [8.98, 0.65, 10.7], [5.17, 9.86, 2.06], [3.23, 0.15, 3.74], [5.58, 3.92, 2.6], [5.06, 9.4, 10.64], [8.93, 1.91, 7.54], [7.28, 6.04, 9.21], [9.35, 0.22, 5.51], [0.69, 8.77, 8.68], [10.65, 9.67, 0.61], [0.67, 0.17, 4.51], [6.75, 4.56, 4.88], [7.61, 2.99, 9.63], [2.24, 9.23, 5.95], [3.62, 0.6, 0.01], [5.14, 0.84, 8.75], [5.19, 8.35, 8.12], [9.98, 4.78, 8.98], [0.94, 0.03, 10.04], [10.79, 2.18, 9.45], [10.46, 2.71, 4.96], [3.53, 4.49, 4.39], [1.32, 2.75, 2.99], [7.25, 10.32, 8.98], [10.26, 3.24, 0.7], [7.93, 9.85, 1.15], [2.44, 1.88, 8.6], [10.82, 8.72, 5.93], [3.28, 4.23, 1.36], [9.57, 7.55, 1.96], [4.23, 7.03, 1.1], [7.03, 8.27, 3.42], [3.78, 7.01, 6.11], [8.09, 5.2, 2.33], [9.75, 0.89, 2.48], [3.42, 8.33, 3.35], [1.68, 4.65, 9.73], [8.64, 6.77, 4.73], [7.81, 9.13, 6.29], [0.92, 9.03, 3.16], [6.79, 7.48, 0.83], [1.47, 6.89, 1.61], [7.1, 10.89, 3.82], [5.31, 1.39, 2.28], [9.51, 7.19, 7.66], [2.24, 2.22, 5.55]]}}, "density": {"method": "The volume that VASP's r²SCAN gave after the learned potential's quench.", "known_error": "Against 31 measured amorphous metals it was 3% high on average, and its root-mean-square error in a change was 9%.", "g_per_cm3": 17.1}, "resistivity": {"method": "Calculated by the Kubo–Greenwood formula, in r²SCAN without spin, by our plane-wave PAW DFT code, at 500 eV on a shifted 3×3×3 mesh. The formula's delta function is broadened to a half-width of 0.1 eV at 1/e of its height. The conductivity is averaged over the axes. The structure is VASP's relaxed one, with no thermal motion, so the temperature enters only by the Fermi function. Spin–orbit coupling, localisation beyond the cell, and a real sample's impurities, voids and surfaces are left out.", "known_error": "It narrowly missed our bar on 93 measured amorphous metals with under 40% of Mn, Fe and Co. It was about 10% low on average, and the root-mean-square error of the logarithm was 26% (32% among films), against 53% for one constant. By a split made afterwards, the 71 that are based on transition metals give 21% against 28%, with 83% of clearly different pairs in the right order, where our bar is 85%. All ten that measure over 300 µΩ cm came out at 0.4 to 0.7 of that. Only one of the 93 held nitrogen, and none was a boride or phosphide of an early transition metal.", "cautions": ["Some of these results are doubtful; see the notes after them."], "at_300_k_microohm_cm": 159.0, "at_other_broadenings_microohm_cm": {"0.05 eV": 160.0, "0.2 eV": 149.0, "0.4 eV": 146.0}, "notes_on_the_results": {"cautions": ["In this cell, the program found no broadening at which the conductivity is level at 300 K.", "Among the checked alloys that were calculated at 100 to 200 µΩ cm, one constant did as well as this method (22%), so a small difference from another such alloy may not be real."]}}, "density_of_states": {"method": "Our sums over the same levels, in r²SCAN without spin, by our plane-wave PAW DFT code, each broadened by exp(−x²/s²) with s = 0.15 eV, and counting both spins.", "known_error": "It wasn't checked against measurements. A measured Sommerfeld coefficient is larger than the bare one, by the electrons' coupling to vibrations and spins.", "at_the_fermi_level_per_ev_and_atom": 0.5}, "run_times": ["r²SCAN ground state and Kubo–Greenwood sums in our DFT code (100 atoms): 168 s on 16 vCPUs (AMD EPYC)."]}